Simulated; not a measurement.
{"formula": "RbSbH2Br8", "space_group": "P-1", "property": "refractive index and optical absorption", "method": {"name": "r²SCAN+rVV10 by independent particles, moved to HSE06's gap, without excitons, local fields, phonons or spin–orbit coupling", "program": "dft", "known_error": "In our tests on 54 crystals with direct gaps over 1.2 eV, it missed the refractive index measured below the gap by 3% on average, while Abbe numbers were about a quarter too high, and absorption near the edge was often only half the measured."}, "notes": ["Local fields would lower the index and the absorption most for light polarised perpendicular to its layers. In our tests on four layered semiconductors, that index less the one within the layers was 0.2 to 0.6 too high, so a large birefringence may be half the real one, and a small one many times too small or of the wrong sign. If p, d or f levels of Sb form a band edge, spin–orbit coupling mixes them, which can brighten a weak or forbidden transition, though not one that parity forbids, and can shrink the spread between polarisations.", "The onsets share the error of HSE06's gap. In our tests on 31 oxides and halides of Zn, Cd, Ga, In, Ge, Sn or Sb, HSE06's gap was nearly always narrower than the measured one, by 0.55 eV on average.", "The remaining notes are on the crystal's structure and ground state.", "The gap of a halide in r²SCAN+rVV10 is typically 25 to 35% too narrow, by our tests."], "caution": "Some of these results are doubtful; see the notes after them.", "values": {"refractive_index_at_long_wavelengths": 1.91, "electronic_permittivity": 3.63, "refractive_index_at_589_nm": 2.14, "refractive_index_at_589_nm_by_polarisation": {"at 24° from c": 2.0, "at 39° from a": 2.17, "at 46° from b": 2.26}, "birefringence_at_long_wavelengths": 0.087, "birefringence_at_589_nm": 0.257, "abbe_number": null, "onset_of_direct_absorption_at_1_per_μm_eV": 2.19, "onset_above_band_gap_eV": 0.14, "onset_of_direct_absorption_at_10_per_μm_eV": 2.39, "direct_absorption_at_589_nm_per_μm": 0, "efficiency_of_an_ideal_solar_cell_0.5_μm_thick_by_direct_absorption_percent": 17.1}, "structure": {"cell": {"a": 6.52, "b": 6.586, "c": 9.385, "alpha": 76.48, "beta": 79.02, "gamma": 77.83}, "sites": [["Rb", "1a", 0, 0, 0], ["Sb", "1b", 0, 0, 0.5], ["H", "2i", 0.4541, 0.7169, 0.2709], ["Br", "2i", 0.1641, 0.221, 0.2538], ["Br", "2i", 0.0904, 0.2516, 0.6418], ["Br", "2i", 0.3616, 0.7591, 0.5237], ["Br", "2i", 0.5156, 0.6945, 0.1177]], "relaxed_in": "r²SCAN+rVV10", "starting_structure": "a calculated one from the Alexandria database"}, "ground_state": {"method": "r²SCAN+rVV10", "program": "dft", "energy_above_hull_meV_per_atom": 35, "magnetic_order": "none"}, "notes_on_the_results": {"notes": ["Every transition is moved up by 0.69 eV, which makes the least direct gap 2.19 eV, as in HSE06. The band gap in HSE06 is 2.05 eV, and without phonons nothing is absorbed between the two.", "The transition across r²SCAN+rVV10's least direct gap, at Γ, is weak: its Kane energy 2|p|²/m is 0.39 eV, as a mean over polarisations. No transition at that point up to 3.0 eV higher has a mean Kane energy of 1 eV.", "Some polarisation reaches 1 per μm at 2.19 eV, and at 2.33 eV all of them do, a spread of 0.14 eV. The first polarisation lies at 37° from b and the last at 12° from c, 86° apart.", "Up to 9 eV, the mean ε₂, smoothed by 0.1 eV, has peaks of 1.6 at 2.5 eV, 1.3 at 3.0 eV, 6.2 at 6.2 eV and 5.6 at 7.2 eV.", "The mean index rises by 0.0304 from 656 to 486 nm, for an Abbe number of 37.8, which doesn't count, since the crystal absorbs at or near those wavelengths.", "Sunlight (AM1.5G) offers 13.5 mA/cm² above the band gap of 2.05 eV, of which a film 500 nm thick on a mirror, with no reflection at its front, absorbs 10.6 by direct transitions. With only the radiative loss of a perfect absorber with that gap, a film's efficiency would be 17.1%.", "Spin–orbit coupling, which is left out, narrows the least direct gap by 0.08 eV, and may move the onsets by as much.", "The remaining notes are on the crystal's structure and ground state.", "The crystal's relaxation moved far from the starting structure."]}, "run_times": {"this_property": ["HSE06 single point with band energies (12 atoms, 48 k-points, bands at 6 k-points): 43 s on 32 vCPUs (Intel Xeon).", "r²SCAN+rVV10 single point with independent-particle optics (12 atoms, 60 k-points, 107 bands, k·p interpolation between the k-points): 36 s on 16 vCPUs (Intel Xeon).", "r²SCAN+rVV10 single point with independent-particle optics (12 atoms, 60 k-points, 1 k-point for the optics, 20 empty bands): 19 s on 16 vCPUs (Intel Xeon).", "Together these used 38 vCPU-minutes."]}}